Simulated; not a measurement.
{"formula": "InAlAs2", "space_group": "P-4m2", "property": "point defect", "of": {"defect": "Al on In's site"}, "method": {"name": "r²SCAN+rVV10 supercell at one k-point, searched from several starting structures in PBEsol, corrected for its size, and set against HSE06's band edges", "program": "VASP 6.6.1, with our DFT code for the band edges and the permittivity, and pydefect 0.10.1 for the correction", "known_error": "This sort of defect wasn't checked systematically, but donors' levels deeper than 0.1 eV were 0.4 eV from measured ones on average, and anion vacancies' 0.6 eV; formation energies were 0.5 eV off for Schottky and Frenkel pairs, nearly all in halides, and a like calculation of neutral oxygen vacancies was 0.8 eV off."}, "notes": ["Charges from +2 to −2 were calculated, in a supercell of 48 atoms whose images lie 11.0 Å apart. There, at one mean-value k-point, away from Γ, VASP relaxed 15 defect structures with PBEsol, and then, with r²SCAN+rVV10, the best at each charge that the defect held. A relaxation stops, often at its first step in the second functional, once it is predicted to gain under 4 meV more in the first or 8 meV in the second, and that gain is counted. One that runs out of steps may have up to 50 meV left. The size correction (after Kumagai and Oba) uses a static permittivity of 12.1 to 12.3 by axis.", "An electron that might trap itself beside it wasn't sought. Only the nearest neighbours are listed, so longer bonds may be left out.", "The remaining notes are on the crystal's structure and ground state.", "The gap in r²SCAN+rVV10 is typically 20 to 30% too narrow, by our tests."], "caution": "Some of these results are doubtful; see the notes after them.", "structure": {"cell": {"a": 4.144, "c": 5.875}, "sites": [["In", "1a", 0, 0, 0], ["Al", "1c", 0.5, 0.5, 0.5], ["As", "2g", 0, 0.5, 0.2714]], "relaxed_in": "r²SCAN+rVV10", "starting_structure": "a calculated one, made by putting other elements into a structure from the Materials Project or the Crystallography Open Database and relaxing it with the learned potential PET-OMat"}, "values": {"host_band_gap_eV": 1.53, "stable_charges": [0], "transition_levels": [], "formation_energy_with_fermi_level_at_valence_band_top_eV": {"0": 0.0}, "formation_energy_with_fermi_level_in_mid_gap_eV": 0.0, "growth_for_these_energies": {"favours_the_defect": "most", "chemical_potentials_from_elements_at_0_K_eV": {"Al": -0.49, "In": 0.0}, "in_equilibrium_with": ["the phases into which the crystal would decompose, in its place", "solid AlAs from the Materials Project", "solid InAs from the Materials Project"]}}, "ground_state": {"method": "r²SCAN+rVV10", "program": "our DFT code", "energy_above_hull_meV_per_atom": 12, "magnetic_order": "none"}, "notes_on_the_results": {"notes": ["Aligned by the mean electrostatic potential, HSE06's valence-band top lies 0.19 eV below r²SCAN+rVV10's, and its conduction-band bottom 0.11 eV above r²SCAN+rVV10's, whose gap is 1.24 eV with the supercell's settings. Unless it is said below, a deep level stays put while those edges move, so its depth changes by that edge's shift.", "The defect is neutral at every Fermi level, with no level in the gap.", "At a charge of 0, it has 4 As at 2.47 Å, where In had 4 As at 2.61 Å.", "These energies put the crystal 12 meV per atom above its competing phases of other formulas, which is within the functional's error, so it is taken as level with them, which narrows the chemical potentials' range or fixes them.", "With the Fermi level at the valence-band top, the formation energy is 1.64 eV at a charge of +2. By these runs that charge is never stable, and in a larger cell the defect may not keep it.", "The remaining notes are on the crystal's structure and ground state.", "Another structure of this formula, one from Alexandria in space group I-42d, lies 12 meV per atom below the crystal."]}, "run_times": {"this_property": ["Our DFT code, r²SCAN single point, 2 runs (4 atoms): 4 s (96 k-points) and 5 s (392 k-points) on 4 vCPUs (AMD EPYC).", "Our DFT code, r²SCAN single point with band energies, 3 runs (4 atoms): from 3 s (96 k-points, bands at 14 k-points) to 5 s (96 k-points, bands at 78 k-points) on 4 vCPUs (AMD EPYC), summing to 12 s.", "Our DFT code, HSE06 single point with band energies (4 atoms, 245 k-points, bands at 4 k-points): 38 s on 16 vCPUs (AMD EPYC).", "Our DFT code, r²SCAN DFPT Γ-point phonons, permittivity and Born charges with their ground state (4 atoms, 216 k-points, 1,000-point k-mesh for the density and further k-points of its own for the field's response): 79 s on 4 vCPUs (Intel Xeon 6975P-C).", "pydefect, finite-size charge corrections, 13 runs: 2 to 4 s each on 4 vCPUs (AMD EPYC), summing to 37 s.", "Its runs, timed or not, include those on the perfect crystal, and any on an element, but not those behind its hull of competing phases."]}}